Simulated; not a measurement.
{"formula": "AgGaS2", "space_group": "I-42d", "property": "the elastic constants, and the bulk, shear and Young's moduli", "method": {"name": "small strains, starting from the crystal as relaxed in vdW-DF2", "program": "VASP 6.6.1", "run_in": "vdW-DF2", "as_run": ["VASP strained the relaxed crystal, in vdW-DF2."], "in_general": "The cell is strained slightly along each independent direction, its atoms are relaxed, and the elastic constants are read from the stresses, in the ground state's own method and magnetic order. The moduli are Hill's means for a dense polycrystal at 0 K. They say how a perfect crystal gives at first, and nothing of when it yields or breaks. Our DFT code, VASP or ABINIT gives the forces and stresses, and our own scripts fit the constants to them. Outside our DFT code they also relax the atoms, and they correct VASP's stress for its cutoff."}, "notes": ["VASP strained the relaxed crystal, in vdW-DF2."], "values": {"bulk_modulus_in_GPa": 49, "shear_modulus_in_GPa": 18, "Young's_modulus_in_GPa": 47}, "structure": {"cell": {"a": 5.982, "c": 10.78}, "sites": [["Ag", "4a", 0, 0, 0], ["Ga", "4b", 0, 0, 0.5], ["S", "8d", 0.2917, 0.25, 0.125]], "relaxed_in": "vdW-DF2", "starting_structure": "a measured one from the Crystallography Open Database"}, "notes_on_the_results": {"notes": ["Elastic constants in GPa (atoms relaxed under strains of about 1%, x along a and y in the plane of a and b): C₁₁ = 67.8, C₁₂ = 42.1, C₁₃ = 41.9, C₃₃ = 58.9, C₄₄ = 22.6, C₆₆ = 25.4.", "A polycrystal, by Hill's mean: bulk modulus 49.5 GPa, shear modulus 17.5 GPa, Young's modulus 47.0 GPa, Poisson's ratio 0.34."]}, "run_times": {"this_calculation": ["The learned potential PET-OMat, finite-difference Hessian to precondition DFT's relaxation, 5 runs (8 atoms): 8 to 9 s each on 4 vCPUs (AMD EPYC), summing to 41 s.", "VASP, vdW-DF2 relaxation in a fixed cell for the elastic constants, 5 runs (8 atoms, 245 k-points): from 92 s (2 steps) to 12 min (6 steps) on 16 vCPUs, summing to 34 min.", "VASP, vdW-DF2 single point for the elastic constants (8 atoms, 245 k-points): 70 s on 16 vCPUs (AMD EPYC).", "Together these used 9.3 vCPU-hours."]}}